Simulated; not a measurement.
{"formula": "Sr2AgIn4Al3", "space_group": "P-4m2", "property": "electric field gradients and quadrupole couplings", "method": {"name": "r²SCAN", "program": "dft", "known_error": "In our tests on 74 crystals, 83 quadrupole couplings of various elements lay typically 10% from the measured ones, and within 25% four times in five, though small ones can be far off."}, "notes": ["The gradients are for atoms at rest. Vzz is the tensor's principal value of largest size. A coupling is the size of eQVzz/h, for the isotope's tabulated quadrupole moment Q (Stone, IAEA, INDC(NDS)-0833, 2021). A site's number counts its element's sites in the structure's order.", "Spin–orbit coupling is left out, which can move the gradients at and beside In. In our tests it moved some heavy elements' by next to nothing, and Bi's in Bi₂Se₃ by over half."], "caution": "Some of these results are doubtful; see the notes after them.", "structure": {"cell": {"a": 4.619, "c": 11.811}, "sites": [["Sr", "2g", 0, 0.5, 0.2457], ["Ag", "1a", 0, 0, 0], ["In", "1c", 0.5, 0.5, 0.5], ["In", "1d", 0, 0, 0.5], ["In", "2g", 0, 0.5, 0.8669], ["Al", "1b", 0.5, 0.5, 0], ["Al", "2g", 0, 0.5, 0.6394]], "relaxed_in": "r²SCAN", "starting_structure": "a calculated one from the Alexandria database"}, "values": {"sites": {"Sr": {"Vzz_1e21_V_per_m2": 1.91, "asymmetry": 0.8, "isotope": "87Sr", "quadrupole_coupling_size_MHz": 14.1, "highest_NQR_line_MHz": 2.22}, "Ag": {"Vzz_1e21_V_per_m2": -3.71, "asymmetry": 0.0}, "In1": {"Vzz_1e21_V_per_m2": -10.0, "asymmetry": 0.0, "isotope": "115In", "quadrupole_coupling_size_MHz": 187, "highest_NQR_line_MHz": 31.1}, "In2": {"Vzz_1e21_V_per_m2": -10.6, "asymmetry": 0.0, "isotope": "115In", "quadrupole_coupling_size_MHz": 198, "highest_NQR_line_MHz": 33.0}, "In3": {"Vzz_1e21_V_per_m2": -2.9, "asymmetry": 0.94, "isotope": "115In", "quadrupole_coupling_size_MHz": 54.2, "highest_NQR_line_MHz": 8.36}, "Al1": {"Vzz_1e21_V_per_m2": -1.41, "asymmetry": 0.0, "Vzz_axis": "along c", "isotope": "27Al", "quadrupole_coupling_size_MHz": 5.01, "highest_NQR_line_MHz": 1.5}, "Al2": {"Vzz_1e21_V_per_m2": -1.1, "asymmetry": 0.19, "Vzz_axis": "along c (towards a neighbouring In)", "isotope": "27Al", "quadrupole_coupling_size_MHz": 3.88, "highest_NQR_line_MHz": 1.16}}}, "ground_state": {"method": "r²SCAN", "program": "dft", "energy_above_hull_meV_per_atom": 53, "magnetic_order": "none"}, "notes_on_the_results": {"notes": ["By Löwdin's projections, Al1's p orbital along the axis of Vzz holds 0.78 electrons, and the two across it 0.71 each on average; Al2's p orbital along the axis of Vzz holds 0.75 electrons, and the two across it 0.72 each on average. These counts move charge from anions to cations, so they compare only between sites with like neighbours, and to about 0.03 electron. In our tests an imbalance of under 0.2 electron followed the gradient poorly.", "At Sr, Ag, In1, In2 and In3, a coarser mesh of k-points may change the gradient by up to a quarter, or by 0.04 × 10²¹ V/m² where it is small.", "Where the asymmetry is near 1, Vzz's sign and axis say little."]}, "run_times": {"this_property": ["r²SCAN single point with electric field gradients, 2 runs (10 atoms): 12 s (768 k-points) and 21 s (1,568 k-points) on 16 vCPUs (AMD EPYC).", "r²SCAN single point (10 atoms, 384 k-points): 24 s on 4 vCPUs (AMD EPYC).", "Together these used 10 vCPU-minutes."]}}